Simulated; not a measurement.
{"formula": "Ca3Si9B36C", "space_group": "R3m", "property": "electronic permittivity and Born charges", "method": {"name": "HSE06 perturbation theory, with the ions held, on the structure from r²SCAN", "program": "dft", "known_error": "In our tests of HSE06 on 19 crystals without moments, the electronic permittivity was typically 2% from the measured one, and at worst 35% too low."}, "notes": ["The indices and the reflectance, at normal incidence, hold well below the gap and above the vibrations, and the polarisability is by Clausius and Mossotti's relation. A single permittivity is a mean over directions, and the single index and the reflectance follow from the mean electronic permittivity. The principal indices are listed lowest first, and the birefringence is their spread.", "Tensors have x along a and y in the plane of a and b, and a Born tensor is that of the atom at its site's listed position, with a row for each direction of the field. An element's sites are numbered in the structure's order.", "The structure's stability wasn't tested in HSE06.", "The remaining notes are on the crystal's structure and ground state.", "The gap in r²SCAN is typically 20 to 30% too narrow, by our tests."], "structure": {"cell": {"a": 10.146, "c": 16.558}, "sites": [["Ca", "9b", 0.1661, 0.8339, 0], ["Si", "3a", 0, 0, 0.0945], ["Si", "3a", 0, 0, 0.2364], ["Si", "3a", 0, 0, 0.7116], ["Si", "9b", 0.1325, 0.8675, 0.2728], ["Si", "9b", 0.1999, 0.8001, 0.7288], ["B", "9b", 0.0858, 0.9142, 0.5632], ["B", "9b", 0.1432, 0.8568, 0.3982], ["B", "9b", 0.1855, 0.8145, 0.6034], ["B", "9b", 0.2366, 0.7634, 0.4367], ["B", "18c", 0.0007, 0.1783, 0.8642], ["B", "18c", 0.0069, 0.2952, 0.5518], ["B", "18c", 0.0393, 0.3631, 0.4505], ["B", "18c", 0.1603, 0.4908, 0.1356], ["C", "3a", 0, 0, 0.6006]], "relaxed_in": "r²SCAN", "starting_structure": "a guess, made by putting other elements into another crystal's structure, and relaxing or resizing it with learned potentials"}, "values": {"electronic_permittivity": 8.27, "refractive_index": 2.88, "principal_refractive_indices": [2.833, 2.897, 2.897], "birefringence": 0.064, "reflectance_below_the_gap": 0.234, "electronic_polarisability_Å3_per_formula_unit": 83.2, "electronic_permittivity_tensor": [[8.39, 0, 0], [0, 8.39, 0], [0, 0, 8.03]], "born_charges_e": [{"site": "Ca", "mean": 2.82, "tensor": [[2.76, 0.09, -0.11], [0.09, 2.87, 0.06], [-0.02, 0.01, 2.82]]}, {"site": "Si1", "mean": -0.37, "tensor": [[-0.44, 0, 0], [0, -0.44, 0], [0, 0, -0.22]]}, {"site": "Si2", "mean": -0.33, "tensor": [[-0.41, 0, 0], [0, -0.41, 0], [0, 0, -0.15]]}, {"site": "Si3", "mean": 1.52, "tensor": [[1.14, 0, 0], [0, 1.14, 0], [0, 0, 2.29]]}, {"site": "Si4", "mean": 0.57, "tensor": [[0.97, -0.67, 0.26], [-0.67, 0.2, -0.15], [0.35, -0.2, 0.55]]}, {"site": "Si5", "mean": 0.67, "tensor": [[1.14, -0.72, 0.21], [-0.72, 0.3, -0.12], [0.25, -0.14, 0.57]]}, {"site": "B1", "mean": 0.31, "tensor": [[0.79, -0.61, -0.63], [-0.61, 0.09, 0.37], [-0.32, 0.19, 0.07]]}, {"site": "B2", "mean": -0.43, "tensor": [[-0.79, 0.01, 0.22], [0.01, -0.78, -0.13], [-0.11, 0.07, 0.29]]}, {"site": "B3", "mean": -0.52, "tensor": [[-0.87, 0.02, 0.19], [0.02, -0.84, -0.11], [-0.09, 0.05, 0.15]]}, {"site": "B4", "mean": -0.69, "tensor": [[-0.53, -0.28, -0.37], [-0.28, -0.85, 0.22], [-0.11, 0.06, -0.68]]}, {"site": "B5", "mean": -0.19, "tensor": [[0.32, -0.02, -0.02], [-0.07, -0.41, -0.08], [-0.02, -0.08, -0.48]]}, {"site": "B6", "mean": -0.41, "tensor": [[-0.1, 0.45, -0.44], [0.44, -0.67, -0.13], [-0.33, -0.14, -0.44]]}, {"site": "B7", "mean": -0.32, "tensor": [[0.02, -0.51, 0.47], [-0.34, -0.58, -0.13], [0.3, -0.21, -0.4]]}, {"site": "B8", "mean": -0.29, "tensor": [[0.16, 0, -0.07], [0.11, -0.46, -0.15], [0.07, -0.1, -0.59]]}, {"site": "C", "mean": -1.8, "tensor": [[-1.8, 0, 0], [0, -1.8, 0], [0, 0, -1.79]]}]}, "ground_state": {"method": "r²SCAN", "program": "dft", "energy_above_hull_meV_per_atom": 0, "magnetic_order": "none"}, "run_times": {"this_property": ["HSE06 single point (49 atoms, 3×3×3 k-mesh): 91 s on 16 vCPUs (Intel Xeon).", "HSE06 DFPT permittivity and Born charges with their ground state (49 atoms, 3×3×3 k-mesh, further k-points of its own for the field's response): 3.9 min on 32 vCPUs (Intel Xeon).", "Together these used 2.5 vCPU-hours."]}}